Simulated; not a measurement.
{"formula": "Ca3Ce2PuP6", "space_group": "C2/m", "property": "magnetic ordering temperature, exchange couplings and magnons", "method": {"name": "r²SCAN fit to collinear orders' energies, with a classical Monte Carlo", "program": "The DFT code and UppASD 6.0.2", "known_error": "Our tests had too few crystals with such spins to give its error."}, "notes": ["These values belong to the calculated collinear order, which may well not be the real one, and another order would have others.", "The couplings are from the energies of collinear orders, with the relaxed crystal held. 10 runs were made, in cells of up to 24 atoms. The k-meshes have 30 to 32 points.", "The Curie–Weiss temperature is much rougher than an ordering temperature, and can have the wrong sign where couplings compete.", "With the same couplings, quantum spins S would have mean-field and Curie–Weiss temperatures (S + 1)/S times as large as these classical ones.", "The remaining notes are on the crystal's structure and ground state.", "r²SCAN leaves the 4f electron of trivalent Ce at the Fermi level, which can make an insulator a metal. A partly filled 4f shell has several states in r²SCAN, and a calculation can end in one that is up to 0.1 eV per atom above the lowest.", "A partly filled 5f shell has several states in r²SCAN, and a calculation can end in one that is up to 0.1 eV per atom above the lowest, with another gap and another ranking of the magnetic orders.", "Spin–orbit coupling, which is left out, splits the 5f bands of plutonium, and may change the band gap markedly.", "r²SCAN can choose the wrong magnetic order, or give one to a crystal that really has none."], "caution": "Some of these results are doubtful; see the notes after them.", "values": {"neel_temperature_K": null}, "structure": {"cell": {"a": 7.139, "b": 12.374, "c": 7.065, "beta": 109.73}, "sites": [["Ca", "2a", 0, 0, 0], ["Ca", "4g", 0, 0.3327, 0], ["Ce", "4h", 0, 0.1669, 0.5], ["Pu", "2d", 0, 0.5, 0.5], ["P", "4i", 0.2477, 0, 0.7303], ["P", "8j", 0.2421, 0.3346, 0.7316]], "relaxed_in": "r²SCAN", "starting_structure": "a calculated one from the Alexandria database"}, "ground_state": {"method": "r²SCAN", "program": "dft", "energy_above_hull_meV_per_atom": 8, "magnetic_order": "antiferromagnetic"}, "notes_on_the_results": {"notes": ["Because of the f moments of Pu, none of the figures below is given as a value.", "They are fitted to E = −Σ J e·e over pairs of unit vectors, so a positive J favours parallel spins. There are 5 couplings, out to 9.2 Å, which take in those of longer bonds. They have as many terms as there are energies, so nothing tests the fit. The spins are Pu 4.0 μB, by the orders' net moments. Spin–orbit coupling is left out, and the functional describes the f moments of Pu badly, so what follows may be far from the truth. One of the orders lies 47 meV per spin below the calculated order.", "The chief couplings in meV, each with the first atom's number of such neighbours and how their spins lie: Pu–Pu −11.2 (2 at 7.06 Å, parallel), +11.8 (2 at 7.14 Å, opposed), −0.6 (4 at 7.14 Å, half opposed), +10.6 (2 at 8.17 Å, opposed), 0.00 (4 at 9.16 Å, half opposed).", "All of one atom's couplings add up to: Pu −67.2 meV. In such a sum each counts as positive where it favours this order. In the model, parallel spins lie 44 meV per spin below this order, with the structure held.", "Cooled in UppASD, the model ends in a spiral or canted state, 52 meV per spin below this order. In that state the Pu–Pu pairs at 7.06 Å that are parallel in this order have a mean cosine of −0.50, and the Pu–Pu pairs at 8.17 Å that are opposed in this order have a mean cosine of +0.42.", "In a classical Monte Carlo (UppASD) the cooled state orders at 61 K, against 138 K in mean field. That state isn't the collinear order that was calculated. The Curie–Weiss temperature is +77 K for these classical spins.", "The remaining notes are on the crystal's structure and ground state.", "The ground state's moments on plutonium are the spins alone, without the orbital moments that spin–orbit coupling brings. The real moments on plutonium, and their order, may be quite different, or they may vanish.", "In r²SCAN, a gap as narrow as this crystal's is often half the real one, or less.", "Its Ce comes out tetravalent, with no moment, which is doubtful in a compound without N, O, F or Cl: in our tests Ce was trivalent in all 30 such compounds that had a gap and a measured structure, though most of their formulas ask for that. So the real crystal, if it exists, may have moments on Ce, and then a narrower gap or none, whatever the method's usual error."]}, "run_times": {"this_property": ["r²SCAN single point, 10 runs (24 atoms, spin-polarised): from 2.1 min to 38 min (both of those: 32 k-points) on 16 vCPUs (Intel Xeon), summing to 2.0 h.", "UppASD, classical Heisenberg Monte Carlo temperature scan with the model's ground state (2 spins and 14 couplings per cell, supercells of some thousands of spins): 56 s on 16 vCPUs (AMD EPYC).", "Together these used 32 vCPU-hours."]}}